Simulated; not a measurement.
{"formula": "Na5NbO5", "space_group": "C2/c", "property": "band gap under pressure", "method": {"name": "r²SCAN, from cells of slightly less and more volume with the shape and atoms relaxed, at 0 K", "program": "dft", "known_error": "In our tests of r²SCAN on nine mostly stiff crystals without moments, the gap's dE/d ln V was on average 1.0 eV from the measured one and its dE/dP 7 meV per GPa, though a soft crystal's error per GPa can be many times that."}, "notes": ["The remaining notes are on the crystal's structure and ground state.", "In a wide-gap oxide of Ti, V, Nb, Ta, Mo or W, the gap in r²SCAN is typically 0 to 15% below the measured edge of absorption, by our tests."], "caution": "The crystal's structure or ground state is in some doubt; see the notes after the results.", "structure": {"cell": {"a": 6.268, "b": 10.183, "c": 9.991, "beta": 106.73}, "sites": [["Na", "4e", 0, 0.1689, 0.25], ["Na", "8f", 0.1656, 0.3416, 0.0783], ["Na", "8f", 0.1707, 0.1147, 0.5498], ["Nb", "4e", 0, 0.5918, 0.25], ["O", "4e", 0, 0.406, 0.25], ["O", "8f", 0.132, 0.3295, 0.6182], ["O", "8f", 0.2027, 0.1072, 0.1044]], "relaxed_in": "r²SCAN", "starting_structure": "a measured one from the Crystallography Open Database"}, "values": {"gap_slope_with_pressure_meV_per_GPa": 27.4, "gap_slope_with_log_volume_eV": -1.65, "least_direct_gap_slope_with_log_volume_eV": -1.65, "hydrostatic_bulk_modulus_GPa": 60.3}, "ground_state": {"method": "r²SCAN", "program": "dft", "energy_above_hull_meV_per_atom": 0, "band_gap_eV": 3.14, "magnetic_order": "none"}, "notes_on_the_results": {"notes": ["With 2% less and more volume (steps of 0.02 in ln V), and the shape and atoms relaxed, the pressure changes by +1.26 and −1.15 GPa, which is a bulk modulus of 60.3 GPa. Each 1% of volume changes a by 0.26%, b by 0.45% and c by 0.25%, and the angles too.", "The r²SCAN gap changes by +31 meV when squeezed and by −35 meV when stretched, so dE/d ln V is −1.65 eV and dE/dP is 27.4 meV per GPa.", "The gap stays direct, so the least direct gap has nearly the same slope.", "The remaining notes are on the crystal's structure and ground state.", "Learned potentials relaxed some other structures of this formula and put them higher, and DFT didn't calculate them, so one may still be lower."]}, "run_times": {"this_property": ["r²SCAN relaxation in a fixed cell, 7 runs (22 atoms, 135 k-points): from 8 s (2 steps) to 34 s (5 steps) on 16 vCPUs (AMD EPYC), summing to 2.4 min.", "r²SCAN single point with band energies, 3 runs (22 atoms, bands at 56 k-points): from 9 s (30 k-points) to 10 s (45 k-points) on 16 vCPUs (AMD EPYC), summing to 29 s.", "Together these used 46 vCPU-minutes."]}}